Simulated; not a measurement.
{"series": "Core levels after adsorption of aniline on bare silicides and aluminides", "what_changes": "the compound", "about": "These values are gathered from the members' own records, and the series may have further members that aren't given here. A pair of members is compared in the methods that have both. The methods disagree on it if two put it in opposite orders, each by more than any stated margin, and it's otherwise too close to tell if one is within that margin. Signs are counted likewise. A percentage is null where the mean size is within the margin. Agreement between methods doesn't show that they're right.", "quantities": [{"quantity": "N 1s binding energy from the Fermi level, in eV", "methods_and_checks": ["Plane-wave PAW DFT in VASP 6.6.1, as the difference of total energies with and without a core hole, corrected on a surface for the hole's periodic images. Each functional takes the same structure, which r²SCAN+rVV10 in our DFT code relaxed, mostly from a learned potential's proposal. Each element's binding energies are tied to one measured line, so the functionals' agreement on their size shows little, and it's their changes between members that test them. The runs have a frozen core, and on our test molecules r²SCAN's 2p shifts of Al, Si, P and S were on average 6 to 7% larger than all-electron PySCF's, by up to 0.6 eV, and some metals' were off by as large a share or more. A small shift whose initial- and final-state parts nearly cancel can be off by a larger one. A member with unlike atoms of an element gives the sort that its note names. Unless the quantity names an element, that atom can be of another element from one member to the next, as the one that binds comes first. Outside metals each face has its own zero, its vacuum level, so a change of binding energy between faces includes that of their potentials, and spectra wouldn't show it as it stands. Members can differ in their site and coverage, and their own records have the known errors."], "members": [{"member": "bare C54-TiSi₂(001)", "note": "1s of N in aniline, bonded to 2 H and C, and to Ti of the surface; its sort is unchecked against measurements", "r²SCAN": 400.97, "RPBE": 400.85, "PBEsol": 400.86}, {"member": "bare CoSi₂(111), ending in a Si–Co–Si trilayer", "note": "1s of N in aniline, bonded to 2 H and C, and to Si of the surface; its sort is unchecked against measurements", "r²SCAN": 400.97, "RPBE": 400.96, "PBEsol": 400.96}, {"member": "bare NiSi(010), in the setting Pnma, whose b is the shortest axis", "note": "1s of N in aniline, bonded to 2 H and C; its sort is unchecked against measurements", "r²SCAN": 400.02, "RPBE": 399.92, "PBEsol": 399.91}, {"member": "bare NiAl(110)", "note": "1s of N in aniline, bonded to 2 H and C, and to Al of the surface; its sort is unchecked against measurements", "r²SCAN": 400.54, "RPBE": 400.5, "PBEsol": 400.5}, {"member": "bare RuAl(110)", "note": "1s of N in aniline, bonded to 2 H and C, and to Ru of the surface; its sort is unchecked against measurements", "r²SCAN": 400.44, "RPBE": 400.41, "PBEsol": 400.45}], "agreement": {"margin": 0.1, "all methods": {"on_each_member's_sign": {"agree": 5, "disagree": 0}, "on_each_pair's_order": {"agree": 8, "disagree": 0, "too_close_to_tell": 2}}, "RPBE against r²SCAN": {"on_each_member's_sign": {"agree": 5, "disagree": 0}, "on_each_pair's_order": {"agree": 8, "disagree": 0, "too_close_to_tell": 2}, "mean_difference": -0.06, "mean_absolute_difference_as_percent_of_the_mean_size": 0.0, "mean_absolute_difference_in_changes_between_members_as_percent_of_their_mean_size": 11.9}, "PBEsol against r²SCAN": {"on_each_member's_sign": {"agree": 5, "disagree": 0}, "on_each_pair's_order": {"agree": 8, "disagree": 0, "too_close_to_tell": 2}, "mean_difference": -0.052, "mean_absolute_difference_as_percent_of_the_mean_size": 0.0, "mean_absolute_difference_in_changes_between_members_as_percent_of_their_mean_size": 14.0}}}, {"quantity": "shift from free aniline's N bonded to 2 H and C, in eV", "methods_and_checks": ["Plane-wave PAW DFT in VASP 6.6.1, as the difference of total energies with and without a core hole, corrected on a surface for the hole's periodic images. Each functional takes the same structure, which r²SCAN+rVV10 in our DFT code relaxed, mostly from a learned potential's proposal. Each element's binding energies are tied to one measured line, so the functionals' agreement on their size shows little, and it's their changes between members that test them. The runs have a frozen core, and on our test molecules r²SCAN's 2p shifts of Al, Si, P and S were on average 6 to 7% larger than all-electron PySCF's, by up to 0.6 eV, and some metals' were off by as large a share or more. A small shift whose initial- and final-state parts nearly cancel can be off by a larger one. A member with unlike atoms of an element gives the sort that its note names. Unless the quantity names an element, that atom can be of another element from one member to the next, as the one that binds comes first. Outside metals each face has its own zero, its vacuum level, so a change of binding energy between faces includes that of their potentials, and spectra wouldn't show it as it stands. Members can differ in their site and coverage, and their own records have the known errors."], "members": [{"member": "bare C54-TiSi₂(001)", "note": "1s of N in aniline, bonded to 2 H and C, and to Ti of the surface; counted from free aniline's N bonded to 2 H and C; its sort is unchecked against measurements", "r²SCAN": -0.56, "RPBE": -0.69, "PBEsol": -0.61}, {"member": "bare CoSi₂(111), ending in a Si–Co–Si trilayer", "note": "1s of N in aniline, bonded to 2 H and C, and to Si of the surface; counted from free aniline's N bonded to 2 H and C; its sort is unchecked against measurements", "r²SCAN": 0.98, "RPBE": 0.81, "PBEsol": 0.85}, {"member": "bare NiSi(010), in the setting Pnma, whose b is the shortest axis", "note": "1s of N in aniline, bonded to 2 H and C; counted from free aniline's N bonded to 2 H and C; its sort is unchecked against measurements", "r²SCAN": -0.55, "RPBE": -0.75, "PBEsol": -0.67}, {"member": "bare NiAl(110)", "note": "1s of N in aniline, bonded to 2 H and C, and to Al of the surface; counted from free aniline's N bonded to 2 H and C; its sort is unchecked against measurements", "r²SCAN": 0.09, "RPBE": -0.09, "PBEsol": 0.0}, {"member": "bare RuAl(110)", "note": "1s of N in aniline, bonded to 2 H and C, and to Ru of the surface; counted from free aniline's N bonded to 2 H and C; its sort is unchecked against measurements", "r²SCAN": -0.1, "RPBE": -0.21, "PBEsol": -0.06}], "agreement": {"margin": 0.1, "all methods": {"on_each_member's_sign": {"agree": 3, "disagree": 0, "too_close_to_tell": 2}, "on_each_pair's_order": {"agree": 8, "disagree": 0, "too_close_to_tell": 2}}, "RPBE against r²SCAN": {"on_each_member's_sign": {"agree": 3, "disagree": 0, "too_close_to_tell": 2}, "on_each_pair's_order": {"agree": 9, "disagree": 0, "too_close_to_tell": 1}, "mean_difference": -0.158, "mean_absolute_difference_as_percent_of_the_mean_size": 34.6, "mean_absolute_difference_in_changes_between_members_as_percent_of_their_mean_size": 6.2}, "PBEsol against r²SCAN": {"on_each_member's_sign": {"agree": 3, "disagree": 0, "too_close_to_tell": 2}, "on_each_pair's_order": {"agree": 8, "disagree": 0, "too_close_to_tell": 2}, "mean_difference": -0.07, "mean_absolute_difference_as_percent_of_the_mean_size": 18.9, "mean_absolute_difference_in_changes_between_members_as_percent_of_their_mean_size": 11.0}}}, {"quantity": "C 1s binding energy from the Fermi level, in eV", "methods_and_checks": ["Plane-wave PAW DFT in VASP 6.6.1, as the difference of total energies with and without a core hole, corrected on a surface for the hole's periodic images. Each functional takes the same structure, which r²SCAN+rVV10 in our DFT code relaxed, mostly from a learned potential's proposal. Each element's binding energies are tied to one measured line, so the functionals' agreement on their size shows little, and it's their changes between members that test them. The runs have a frozen core, and on our test molecules r²SCAN's 2p shifts of Al, Si, P and S were on average 6 to 7% larger than all-electron PySCF's, by up to 0.6 eV, and some metals' were off by as large a share or more. A small shift whose initial- and final-state parts nearly cancel can be off by a larger one. A member with unlike atoms of an element gives the sort that its note names. Unless the quantity names an element, that atom can be of another element from one member to the next, as the one that binds comes first. Outside metals each face has its own zero, its vacuum level, so a change of binding energy between faces includes that of their potentials, and spectra wouldn't show it as it stands. Members can differ in their site and coverage, and their own records have the known errors."], "members": [{"member": "bare C54-TiSi₂(001)", "note": "1s of C in aniline, bonded to 2 C and N; its sort is unchecked against measurements", "r²SCAN": 285.99, "RPBE": 285.85, "PBEsol": 285.96}, {"member": "bare CoSi₂(111), ending in a Si–Co–Si trilayer", "note": "1s of C in aniline, bonded to 2 C and N; its sort is unchecked against measurements", "r²SCAN": 285.78, "RPBE": 285.69, "PBEsol": 285.8}, {"member": "bare NiSi(010), in the setting Pnma, whose b is the shortest axis", "note": "1s of C in aniline, bonded to H and 2 C, and to Si of the surface; its sort is unchecked against measurements", "r²SCAN": 284.81, "RPBE": 284.78, "PBEsol": 284.86}, {"member": "bare NiAl(110)", "note": "1s of C in aniline, bonded to 2 C and N; its sort is unchecked against measurements", "r²SCAN": 285.87, "RPBE": 285.76, "PBEsol": 285.87}, {"member": "bare RuAl(110)", "note": "1s of C in aniline, bonded to H and 2 C, and to Ru of the surface; its sort is unchecked against measurements", "r²SCAN": 284.24, "RPBE": 284.27, "PBEsol": 284.37}]}, {"quantity": "shift from free aniline's C bonded to N and 2 C, in eV", "methods_and_checks": ["Plane-wave PAW DFT in VASP 6.6.1, as the difference of total energies with and without a core hole, corrected on a surface for the hole's periodic images. Each functional takes the same structure, which r²SCAN+rVV10 in our DFT code relaxed, mostly from a learned potential's proposal. Each element's binding energies are tied to one measured line, so the functionals' agreement on their size shows little, and it's their changes between members that test them. The runs have a frozen core, and on our test molecules r²SCAN's 2p shifts of Al, Si, P and S were on average 6 to 7% larger than all-electron PySCF's, by up to 0.6 eV, and some metals' were off by as large a share or more. A small shift whose initial- and final-state parts nearly cancel can be off by a larger one. A member with unlike atoms of an element gives the sort that its note names. Unless the quantity names an element, that atom can be of another element from one member to the next, as the one that binds comes first. Outside metals each face has its own zero, its vacuum level, so a change of binding energy between faces includes that of their potentials, and spectra wouldn't show it as it stands. Members can differ in their site and coverage, and their own records have the known errors."], "members": [{"member": "bare C54-TiSi₂(001)", "note": "1s of C in aniline, bonded to 2 C and N; counted from free aniline's C bonded to N and 2 C; its sort is unchecked against measurements", "r²SCAN": -1.58, "RPBE": -1.68, "PBEsol": -1.59}, {"member": "bare CoSi₂(111), ending in a Si–Co–Si trilayer", "note": "1s of C in aniline, bonded to 2 C and N; counted from free aniline's C bonded to N and 2 C; its sort is unchecked against measurements", "r²SCAN": -0.27, "RPBE": -0.44, "PBEsol": -0.4}, {"member": "bare NiSi(010), in the setting Pnma, whose b is the shortest axis", "note": "1s of C in aniline, bonded to N and 2 C; counted from free aniline's C bonded to N and 2 C; its sort is unchecked against measurements", "r²SCAN": -0.96, "RPBE": -1.13, "PBEsol": -0.98}, {"member": "bare NiAl(110)", "note": "1s of C in aniline, bonded to 2 C and N; counted from free aniline's C bonded to N and 2 C; its sort is unchecked against measurements", "r²SCAN": -0.64, "RPBE": -0.81, "PBEsol": -0.72}, {"member": "bare RuAl(110)", "note": "1s of C in aniline, bonded to 2 C and N; counted from free aniline's C bonded to N and 2 C; its sort is unchecked against measurements", "r²SCAN": -1.26, "RPBE": -1.35, "PBEsol": -1.21}], "agreement": {"margin": 0.1, "all methods": {"on_each_member's_sign": {"agree": 5, "disagree": 0}, "on_each_pair's_order": {"agree": 10, "disagree": 0}}, "RPBE against r²SCAN": {"on_each_member's_sign": {"agree": 5, "disagree": 0}, "on_each_pair's_order": {"agree": 10, "disagree": 0}, "mean_difference": -0.14, "mean_absolute_difference_as_percent_of_the_mean_size": 14.9, "mean_absolute_difference_in_changes_between_members_as_percent_of_their_mean_size": 7.1}, "PBEsol against r²SCAN": {"on_each_member's_sign": {"agree": 5, "disagree": 0}, "on_each_pair's_order": {"agree": 10, "disagree": 0}, "mean_difference": -0.038, "mean_absolute_difference_as_percent_of_the_mean_size": 6.2, "mean_absolute_difference_in_changes_between_members_as_percent_of_their_mean_size": 13.3}}}, {"quantity": "shift from free aniline's C bonded to H and 2 C, in eV", "methods_and_checks": ["Plane-wave PAW DFT in VASP 6.6.1, as the difference of total energies with and without a core hole, corrected on a surface for the hole's periodic images. Each functional takes the same structure, which r²SCAN+rVV10 in our DFT code relaxed, mostly from a learned potential's proposal. Each element's binding energies are tied to one measured line, so the functionals' agreement on their size shows little, and it's their changes between members that test them. The runs have a frozen core, and on our test molecules r²SCAN's 2p shifts of Al, Si, P and S were on average 6 to 7% larger than all-electron PySCF's, by up to 0.6 eV, and some metals' were off by as large a share or more. A small shift whose initial- and final-state parts nearly cancel can be off by a larger one. A member with unlike atoms of an element gives the sort that its note names. Unless the quantity names an element, that atom can be of another element from one member to the next, as the one that binds comes first. Outside metals each face has its own zero, its vacuum level, so a change of binding energy between faces includes that of their potentials, and spectra wouldn't show it as it stands. Members can differ in their site and coverage, and their own records have the known errors."], "members": [{"member": "bare C54-TiSi₂(001)", "note": "1s of C in aniline, bonded to H and 2 C; counted from free aniline's C bonded to H and 2 C (the one at 289.86 eV in r²SCAN, 1.39 and 1.40 Å from its heavy neighbours); its sort is unchecked against measurements. Of its like atoms that share a line, only the one with the hole gives the shift. They differ in the gas, so a step to another member can include a change of atom.", "r²SCAN": -1.34, "RPBE": -1.45, "PBEsol": -1.36}, {"member": "bare CoSi₂(111), ending in a Si–Co–Si trilayer", "note": "1s of C in aniline, bonded to H and 2 C; counted from free aniline's C bonded to H and 2 C (the one at 290.08 eV in r²SCAN, 1.39 and 1.39 Å from its heavy neighbours); its sort is unchecked against measurements. Of its like atoms that share a line, only the one with the hole gives the shift. They differ in the gas, so a step to another member can include a change of atom.", "r²SCAN": -0.32, "RPBE": -0.47, "PBEsol": -0.43}, {"member": "bare NiSi(010), in the setting Pnma, whose b is the shortest axis", "note": "1s of C in aniline, bonded to H and 2 C, and to Si of the surface; counted from free aniline's C bonded to H and 2 C (the one at 289.86 eV in r²SCAN, 1.39 and 1.40 Å from its heavy neighbours); its sort is unchecked against measurements. Of its like atoms that share a line, only the one with the hole gives the shift. They differ in the gas, so a step to another member can include a change of atom.", "r²SCAN": -0.33, "RPBE": -0.45, "PBEsol": -0.37}, {"member": "bare NiAl(110)", "note": "1s of C in aniline, bonded to H and 2 C; counted from free aniline's C bonded to H and 2 C (the one at 290.07 eV in r²SCAN, 1.39 and 1.39 Å from its heavy neighbours); its sort is unchecked against measurements. Of its like atoms that share a line, only the one with the hole gives the shift. They differ in the gas, so a step to another member can include a change of atom.", "r²SCAN": -0.56, "RPBE": -0.73, "PBEsol": -0.64}, {"member": "bare RuAl(110)", "note": "1s of C in aniline, bonded to H and 2 C, and to Ru of the surface; counted from free aniline's C bonded to H and 2 C (the one at 290.08 eV in r²SCAN, 1.39 and 1.39 Å from its heavy neighbours); its sort is unchecked against measurements. Of its like atoms that share a line, only the one with the hole gives the shift. They differ in the gas, so a step to another member can include a change of atom.", "r²SCAN": -1.09, "RPBE": -1.11, "PBEsol": -0.97}], "agreement": {"margin": 0.1, "all methods": {"on_each_member's_sign": {"agree": 5, "disagree": 0}, "on_each_pair's_order": {"agree": 9, "disagree": 0, "too_close_to_tell": 1}}, "RPBE against r²SCAN": {"on_each_member's_sign": {"agree": 5, "disagree": 0}, "on_each_pair's_order": {"agree": 9, "disagree": 0, "too_close_to_tell": 1}, "mean_difference": -0.114, "mean_absolute_difference_as_percent_of_the_mean_size": 15.7, "mean_absolute_difference_in_changes_between_members_as_percent_of_their_mean_size": 12.1}, "PBEsol against r²SCAN": {"on_each_member's_sign": {"agree": 5, "disagree": 0}, "on_each_pair's_order": {"agree": 9, "disagree": 0, "too_close_to_tell": 1}, "mean_difference": -0.026, "mean_absolute_difference_as_percent_of_the_mean_size": 10.2, "mean_absolute_difference_in_changes_between_members_as_percent_of_their_mean_size": 18.6}}}, {"quantity": "shift from the substrate's own line, of a surface atom that the species has changed, in eV", "methods_and_checks": ["Plane-wave PAW DFT in VASP 6.6.1, as the difference of total energies with and without a core hole, corrected on a surface for the hole's periodic images. Each functional takes the same structure, which r²SCAN+rVV10 in our DFT code relaxed, mostly from a learned potential's proposal. Each element's binding energies are tied to one measured line, so the functionals' agreement on their size shows little, and it's their changes between members that test them. The runs have a frozen core, and on our test molecules r²SCAN's 2p shifts of Al, Si, P and S were on average 6 to 7% larger than all-electron PySCF's, by up to 0.6 eV, and some metals' were off by as large a share or more. A small shift whose initial- and final-state parts nearly cancel can be off by a larger one. A member with unlike atoms of an element gives the sort that its note names. Unless the quantity names an element, that atom can be of another element from one member to the next, as the one that binds comes first. Outside metals each face has its own zero, its vacuum level, so a change of binding energy between faces includes that of their potentials, and spectra wouldn't show it as it stands. Members can differ in their site and coverage, and their own records have the known errors."], "members": [{"member": "bare C54-TiSi₂(001)", "note": "2p3/2 of surface Ti bonded to 7 Si, and to N of the species; its sort is unchecked against measurements", "r²SCAN": 0.57, "RPBE": 0.52, "PBEsol": 0.52}, {"member": "bare CoSi₂(111), ending in a Si–Co–Si trilayer", "note": "2p3/2 of surface Si bonded to 3 Co and 3 Si, and to N of the species; its sort is unchecked against measurements", "r²SCAN": 0.1, "RPBE": 0.07, "PBEsol": 0.08}, {"member": "bare NiSi(010), in the setting Pnma, whose b is the shortest axis", "note": "2p3/2 of surface Ni bonded to 4 Si, and to 2 C of the species; its sort is unchecked against measurements", "r²SCAN": -0.57, "RPBE": -0.55, "PBEsol": -0.54}, {"member": "bare NiAl(110)", "note": "2p3/2 of surface Al bonded to 6 Ni and 2 Al, and to N of the species; its sort is unchecked against measurements", "r²SCAN": 0.3, "RPBE": 0.29, "PBEsol": 0.3}, {"member": "bare RuAl(110)", "note": "3d5/2 of surface Ru bonded to 6 Al and 4 Ru, and to 2 C of the species; its sort is unchecked against measurements", "r²SCAN": 0.21, "RPBE": 0.21, "PBEsol": 0.21}], "agreement": {"margin": 0.1, "all methods": {"on_each_member's_sign": {"agree": 4, "disagree": 0, "too_close_to_tell": 1}, "on_each_pair's_order": {"agree": 9, "disagree": 0, "too_close_to_tell": 1}}, "RPBE against r²SCAN": {"on_each_member's_sign": {"agree": 4, "disagree": 0, "too_close_to_tell": 1}, "on_each_pair's_order": {"agree": 9, "disagree": 0, "too_close_to_tell": 1}, "mean_difference": -0.014, "mean_absolute_difference_as_percent_of_the_mean_size": 6.3, "mean_absolute_difference_in_changes_between_members_as_percent_of_their_mean_size": 6.9}, "PBEsol against r²SCAN": {"on_each_member's_sign": {"agree": 4, "disagree": 0, "too_close_to_tell": 1}, "on_each_pair's_order": {"agree": 9, "disagree": 0, "too_close_to_tell": 1}, "mean_difference": -0.008, "mean_absolute_difference_as_percent_of_the_mean_size": 5.7, "mean_absolute_difference_in_changes_between_members_as_percent_of_their_mean_size": 7.3}}}]}